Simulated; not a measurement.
{"formula": "PbTe", "space_group": "Fm-3m", "property": "point defect", "of": {"defect": "N on Te's site"}, "method": {"name": "r²SCAN+rVV10 supercell at one k-point, searched from several starting structures in PBEsol, corrected for its size, and set against HSE06's band edges", "program": "VASP 6.6.1, with our DFT code for the band edges and the permittivity, and pydefect 0.10.1 for the correction", "known_error": "Twenty-four acceptors' levels were 0.26 eV from measured ones on average, and mostly too deep; formation energies were 0.5 eV off for Schottky and Frenkel pairs, nearly all in halides, and a like calculation of neutral oxygen vacancies was 0.8 eV off."}, "notes": ["N₂ is taken as no richer than at 1000 K and 1 bar, and all else is at 0 K.", "Only the nearest neighbours are listed, so longer bonds may be left out.", "The remaining notes are on the crystal's structure and ground state.", "The ground state's two gaps alone don't show whether spin–orbit coupling has inverted the bands.", "Without spin–orbit coupling, the gap in r²SCAN+rVV10 of a compound of Pb, Bi or Po can be far wider than the real one, as it is in PbTe and Bi₂Te₃.", "With spin–orbit coupling a gap in r²SCAN+rVV10 is usually too narrow, unless the bands are inverted, so it needn't be nearer the real one than the gap without."], "caution": "The crystal's structure or ground state is in some doubt; see the notes after the results.", "structure": {"cell": {"a": 6.491}, "sites": [["Pb", "4a", 0, 0, 0], ["Te", "4b", 0.5, 0.5, 0.5]], "relaxed_in": "r²SCAN+rVV10", "starting_structure": "a calculated one from the Materials Project"}, "values": {"host_band_gap_eV": 1.15, "stable_charges": [0, -1], "transition_levels": [{"charges": "0/-1", "above_valence_band_eV": 0.0, "below_conduction_band_eV": 1.15, "kind": "shallow acceptor"}], "formation_energy_with_fermi_level_at_valence_band_top_eV": {"+1": 3.83, "0": 3.5, "-1": 3.5}, "formation_energy_with_fermi_level_in_mid_gap_eV": 2.93, "growth_for_these_energies": {"favours_the_defect": "most", "chemical_potentials_from_elements_at_0_K_eV": {"N": -1.03, "Te": -0.98}, "in_equilibrium_with": ["N₂ gas at 1000 K and 1 bar", "elemental Pb"]}}, "ground_state": {"method": "r²SCAN+rVV10", "program": "our DFT code", "energy_above_hull_meV_per_atom": 0, "magnetic_order": "none"}, "notes_on_the_results": {"notes": ["Charges from +1 to −1 were calculated, in a supercell of 54 atoms whose images lie 13.8 Å apart. There, at one mean-value k-point, away from Γ, VASP relaxed eleven defect structures with PBEsol, and then, with r²SCAN+rVV10, the best at each charge that the defect held. A relaxation stops, often at its first step in the second functional, once it is predicted to gain under 4 meV more in the first or 8 meV in the second, and that gain is counted. One that runs out of steps may have up to 50 meV left. The size correction (after Kumagai and Oba) uses a static permittivity of over 200.", "Aligned by the mean electrostatic potential, HSE06's valence-band top lies 0.13 eV below r²SCAN+rVV10's, and its conduction-band bottom level with r²SCAN+rVV10's, whose gap is 1.02 eV with the supercell's settings. These values leave out spin–orbit coupling, which narrows the ground state's gap by 0.93 eV. Unless it is said below, a deep level stays put while those edges move, so its depth changes by that edge's shift.", "The level (0/−1) is shallow: no deeper state of its hole was found by a search that began in PBEsol, and a hydrogen-like model with a calculated band mass of 0.15 free-electron masses binds it by under 0.01 eV. No positive state was found to be stable in the gap (though the crossing (+1/−1) lies only 0.16 eV inside the valence band).", "At a charge of −1, it has 4 Pb at 2.29 to 3.37 Å, where Te had 6 Pb at 3.25 Å (of which 2 Pb are now 3.63 to 3.76 Å away), and lies 0.5 Å off the site, and 2 Pb atoms have moved 0.7 to 0.8 Å towards the defect's site.", "At a charge of +1 it or the atoms near it can rearrange, but the best such structure that was found misses being stable by 0.32 eV where it comes nearest: it has 1 Te at 2.14 Å and 3 Pb at 2.36 to 2.46 Å, where Te had 6 Pb at 3.25 Å (of which 3 Pb are now 4.19 to 5.19 Å away), and lies 2.1 Å off the site, and one Pb atom has moved 1.3 Å towards the defect's site.", "The remaining notes are on the crystal's structure and ground state.", "The crystal's relaxation moved far from the starting structure.", "The crystal's relaxation began in space group Pnma with 8 atoms in the primitive cell, and ended within 0.03 Å of the higher symmetry of space group Fm-3m."]}, "run_times": {"this_property": ["Our DFT code, r²SCAN single point, 2 runs (2 atoms): 3 s (8×8×8 k-mesh) and 6 s (5×5×5 k-mesh) on 4 vCPUs (Intel Xeon).", "Our DFT code, r²SCAN single point with band energies, 3 runs (2 atoms): from 3 s (5×5×5 k-mesh, bands at 47 k-points) to 6 s (5×5×5 k-mesh, bands at 13 k-points) on 4 vCPUs, summing to 13 s.", "Our DFT code, HSE06 single point with band energies (2 atoms, 6×6×6 k-mesh, bands at 1 k-point): 8 s on 16 vCPUs (AMD EPYC).", "Our DFT code, r²SCAN DFPT Γ-point phonons, permittivity and Born charges with their ground state (2 atoms, 7×7×7 k-mesh, 11×11×11 k-mesh for the density and further k-points of its own for the field's response): 46 s on 4 vCPUs (AMD EPYC).", "Our DFT code, r²SCAN DFPT Γ-point phonons with their ground state (2 atoms, 11×11×11 k-mesh): 12 s on 4 vCPUs (AMD EPYC).", "pydefect, finite-size charge corrections, 9 runs: 2 to 3 s each on 4 vCPUs (AMD EPYC), summing to 25 s.", "Its runs, timed or not, include those on the perfect crystal, and any on an element, but not those behind its hull of competing phases."]}}